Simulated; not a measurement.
{"formula": "AlICl6", "space_group": "P2_1", "property": "refractive index and optical absorption", "method": {"name": "r²SCAN+rVV10 by independent particles, moved to HSE06's gap, without excitons, local fields, phonons or spin–orbit coupling", "program": "dft", "known_error": "In our tests on 54 crystals with direct gaps over 1.2 eV, it missed the refractive index measured below the gap by 3% on average, while Abbe numbers were about a quarter too high, and absorption near the edge was often only half the measured."}, "notes": ["Local fields would lower the index and the absorption most for light polarised perpendicular to its chains. If p, d or f levels of I form a band edge, spin–orbit coupling mixes them, which can brighten a weak or forbidden transition, though not one that parity forbids.", "The onsets share the error of HSE06's gap. In our tests on 150 semiconductors to which it gave 1 to 4 eV, HSE06 missed the measured gap by 0.3 eV on average, and was up to about 1 eV too narrow in ionic ones.", "The remaining notes are on the crystal's structure and ground state.", "The gap of a halide in r²SCAN+rVV10 is typically 25 to 35% too narrow, by our tests.", "With spin–orbit coupling a gap in r²SCAN+rVV10 is usually too narrow, so it needn't be nearer the real one than the gap without."], "caution": "Some of these results are doubtful; see the notes after them.", "structure": {"cell": {"a": 6.052, "b": 10.849, "c": 6.981, "beta": 97.88}, "sites": [["Al", "2a", 0.0867, 0, 0.0215], ["I", "2a", 0.4856, 0.3422, 0.3062], ["Cl", "2a", 0.1888, 0.1272, 0.8224], ["Cl", "2a", 0.1932, 0.8138, 0.9521], ["Cl", "2a", 0.1998, 0.04, 0.315], ["Cl", "2a", 0.2005, 0.3868, 0.4915], ["Cl", "2a", 0.2778, 0.4924, 0.0007], ["Cl", "2a", 0.3053, 0.714, 0.4681]], "relaxed_in": "r²SCAN+rVV10", "starting_structure": "a measured one from the Crystallography Open Database"}, "values": {"refractive_index_at_long_wavelengths": 1.92, "electronic_permittivity": 3.68, "refractive_index_at_589_nm": 2.0, "refractive_index_at_589_nm_by_polarisation": {"along b": 1.85, "at 44° from c": 1.99, "at 36° from a": 2.14}, "birefringence_at_long_wavelengths": 0.241, "birefringence_at_589_nm": 0.288, "abbe_number": 15, "onset_of_direct_absorption_at_1_per_μm_eV": 3.59, "onset_above_band_gap_eV": 0.17, "onset_of_direct_absorption_at_10_per_μm_eV": 4.11, "direct_absorption_at_589_nm_per_μm": 0, "efficiency_of_an_ideal_solar_cell_0.5_μm_thick_by_direct_absorption_percent": 0.9}, "ground_state": {"method": "r²SCAN+rVV10", "program": "dft", "energy_above_hull_meV_per_atom": 9, "magnetic_order": "none"}, "notes_on_the_results": {"notes": ["Every transition is moved up by 0.92 eV, which makes the least direct gap 3.46 eV, as in HSE06. The band gap in HSE06 is 3.42 eV, and without phonons nothing is absorbed between the two.", "The transition across r²SCAN+rVV10's least direct gap, at Γ, is forbidden or nearly so: its Kane energy 2|p|²/m is under 0.01 eV. The first transition at that point whose mean Kane energy is 1 eV or more lies 0.78 eV higher.", "The polarisations' onsets lie close together: their spread, from where one reaches 1 per μm to where all do, is 0.07 eV.", "Up to 10 eV, the mean ε₂, smoothed, has 5 peaks, of which the lowest in energy and the most prominent are 0.41 at 3.8 eV, 5.2 at 4.4 eV, 5.1 at 5.1 eV and 3.8 at 9.0 eV.", "Spin–orbit coupling, which is left out, narrows the least direct gap by 0.11 eV, and may move the onsets by as much."]}, "run_times": {"this_property": ["HSE06 single point with band energies (16 atoms, 24 k-points, bands at 3 k-points): 2.2 min on 16 vCPUs (AMD EPYC).", "r²SCAN+rVV10 single point with independent-particle optics, 2 runs (16 atoms, 40 k-points): 59 s (1 k-point for the optics, 35 empty bands) and 14 min (81 empty bands) on 4 vCPUs (AMD EPYC).", "Together these used 96 vCPU-minutes."]}}